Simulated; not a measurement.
{"formula": "Zr2RhPt3Si4", "space_group": "P-4m2", "property": "electric field gradients and quadrupole couplings", "method": {"name": "r²SCAN", "program": "dft", "known_error": "These runs use's own PAW data, which differ from the ground state's."}, "notes": ["The gradients are for atoms at rest. Vzz is the tensor's principal value of largest size. A coupling is the size of eQVzz/h, for the isotope's tabulated quadrupole moment Q (Stone, IAEA, INDC(NDS)-0833, 2021). A site's number counts its element's sites in the structure's order.", "Spin–orbit coupling is left out, which can move the gradients at and beside Pt. In our tests it moved some heavy elements' by next to nothing, and Bi's in Bi₂Se₃ by over half."], "caution": "Some of these results are doubtful; see the notes after them.", "values": {"sites": {"Zr": {"Vzz_1e21_V_per_m2": 4.34, "asymmetry": 0.12, "isotope": "91Zr", "quadrupole_coupling_size_MHz": 18.5, "highest_NQR_line_MHz": 5.53}, "Rh": {"Vzz_1e21_V_per_m2": -5.21, "asymmetry": 0.0}, "Pt1": {"Vzz_1e21_V_per_m2": -6.17, "asymmetry": 0.0, "Vzz_axis": "along c"}, "Pt2": {"Vzz_1e21_V_per_m2": -15.6, "asymmetry": 0.04, "Vzz_axis": "along c (towards a neighbouring Si)"}, "Si1": {"Vzz_1e21_V_per_m2": -2.21, "asymmetry": 0.0}, "Si2": {"Vzz_1e21_V_per_m2": -2.29, "asymmetry": 0.0}, "Si3": {"Vzz_1e21_V_per_m2": -1.27, "asymmetry": 0.74}}}, "structure": {"cell": {"a": 3.867, "c": 10.641}, "sites": [["Zr", "2g", 0, 0.5, 0.223], ["Rh", "1a", 0, 0, 0], ["Pt", "1b", 0.5, 0.5, 0], ["Pt", "2g", 0, 0.5, 0.6386], ["Si", "1c", 0.5, 0.5, 0.5], ["Si", "1d", 0, 0, 0.5], ["Si", "2g", 0, 0.5, 0.8601]], "relaxed_in": "r²SCAN", "starting_structure": "a calculated one from the Alexandria database"}, "ground_state": {"method": "r²SCAN", "program": "dft", "energy_above_hull_meV_per_atom": 49, "magnetic_order": "none"}, "notes_on_the_results": {"notes": ["By Löwdin's projections in the DFT code, Pt1's d orbitals hold 8.87 electrons, and dxy + dx²−y² − (dxz + dyz)/2 − dz² is 0.00, with z along the axis of Vzz; Pt2's d orbitals hold 8.93 electrons, and dxy + dx²−y² − (dxz + dyz)/2 − dz² is +0.04, with z along the axis of Vzz. These counts move charge from anions to cations, so they compare only between sites with like neighbours, and to about 0.03 electron. A positive imbalance makes Vzz more positive, but uneven p orbitals, which aren't counted, often outweigh it.", "The gradient at Pt1 and Pt2 is what is left of large parts that cancel.", "At Zr, Rh, Si1, Si2 and Si3, a coarser mesh of k-points may change the gradient by up to a quarter, or by 0.04 × 10²¹ V/m² where it is small.", "We haven't compared a gradient at Pt1 and Pt2 with measurement, so the known error doesn't cover it."]}, "run_times": {"this_property": ["r²SCAN single point with electric field gradients (10 atoms, 2,420 k-points): 2.7 min on 4 vCPUs (Intel Xeon).", "r²SCAN single point with electric field gradients on a coarser k-mesh as a check (10 atoms, 1,152 k-points): 28 s on 4 vCPUs (Intel Xeon).", "r²SCAN single point (10 atoms, 588 k-points): 37 s on 4 vCPUs (AMD EPYC).", "Together these used 15 vCPU-minutes."]}}